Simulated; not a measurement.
{"formula": "Y2AlVO6", "space_group": "P2_1/c", "property": "magnetic ordering temperature, exchange couplings and magnons", "method": {"name": "r²SCAN+U (U = 1 eV on V) fit to collinear orders' energies, with a classical Monte Carlo", "program": "The DFT code and UppASD 6.0.2", "known_error": "On oxides and fluorides with a U it was mostly too low, and came within a quarter of the measured ordering temperature for 7 of 9 in our first test but only 1 of 11 in a second, where it gave 0.1 to 2 times the measured one, and it was far too high for a ferromagnetic iodide."}, "notes": ["These values belong to the calculated collinear order, which may well not be the real one, and another order would have others.", "The couplings are from the energies of collinear orders, with the relaxed crystal held. 18 runs were made, in cells of up to 40 atoms. The k-meshes have 24 to 48 points.", "The Curie–Weiss temperature is much rougher than an ordering temperature, and can have the wrong sign where couplings compete.", "A coupling's neighbours are the number of such pairs that an atom of its first site has, on average.", "With the same couplings, quantum spins S would have mean-field and Curie–Weiss temperatures (S + 1)/S times as large as these classical ones.", "With a U the couplings and magnons may still be too strong. Classical spins order too low, which can hide that in the temperature.", "The remaining notes are on the crystal's structure and ground state.", "In our tests on oxides, the gap in r²SCAN with a U missed measured ones by 0.5 eV on average, and was about as often too wide as too narrow.", "r²SCAN+U can choose the wrong magnetic order, or give one to a crystal that really has none."], "caution": "Some of these results are doubtful; see the notes after them.", "structure": {"cell": {"a": 5.244, "b": 5.482, "c": 9.107, "beta": 124.97}, "sites": [["Y", "4e", 0.2314, 0.0631, 0.749], ["Al", "2a", 0, 0, 0], ["V", "2d", 0.5, 0, 0.5], ["O", "4e", 0.1319, 0.211, 0.4459], ["O", "4e", 0.2475, 0.6963, 0.4502], ["O", "4e", 0.3438, 0.0309, 0.2441]], "relaxed_in": "r²SCAN+U (U = 1 eV on V)", "starting_structure": "a calculated one from the Alexandria database"}, "values": {"neel_temperature_K": null, "mean_field_temperature_K": null, "curie_weiss_temperature_K": 0.29, "model_keeps_the_order": null, "magnon_bandwidth_meV": null, "mean_spins_with_what_they_induce_μB": {"V": 2.0}, "chief_couplings": [{"pair": "V–V", "distance_Å": 5.24, "neighbours": 2, "spins": "parallel", "J_meV": 0.15}, {"pair": "V–V", "distance_Å": 5.32, "neighbours": 4, "spins": "half opposed", "J_meV": 0.11}, {"pair": "V–V", "distance_Å": 5.32, "neighbours": 4, "spins": "half opposed", "J_meV": -0.06}, {"pair": "V–V", "distance_Å": 5.48, "neighbours": 2, "spins": "opposed", "J_meV": -0.19}, {"pair": "V–V", "distance_Å": 7.46, "neighbours": 2, "spins": "parallel", "J_meV": 0.02}, {"pair": "V–V", "distance_Å": 7.59, "neighbours": 2, "spins": "opposed", "J_meV": -0.04}]}, "ground_state": {"method": "r²SCAN+U", "program": "dft", "energy_above_hull_meV_per_atom": 6, "magnetic_order": "antiferromagnetic", "kind_of_order_is_decided_in_this_method": false}, "notes_on_the_results": {"notes": ["They are fitted to E = −Σ J e·e over pairs of unit vectors, so a positive J favours parallel spins. There are 7 couplings, out to 9.1 Å, which take in those of longer bonds. Of the couplings, 1 is too small to tell from none, and taken as none. The fit has no separate term for one bond within that reach. The fit misses the energies by 0.00 meV per spin, where those energies span 1.1 meV per spin.", "All of one atom's couplings add up to: V +0.78 meV. In such a sum each counts as positive where it favours this order. In the model, parallel spins lie 0.35 meV per spin above this order, with the structure held.", "Cooled in UppASD, the model ends in a spiral or canted state, 0.01 meV per spin below this order. That gain is 1.5% of the cooled state's energy. In that state the V–V pairs at 5.32 Å that are opposed in this order have a mean cosine of +0.12, and the V–V pairs at 5.32 Å that are parallel in this order have a mean cosine of +0.12. The gain is under twice what the fit misses its own energies by, so it doesn't show which state is really lower.", "In a classical Monte Carlo (UppASD) the cooled state orders at 1.8 K, against 3.0 K in mean field. Since that state isn't the collinear order that was calculated, neither of its temperatures is given as a value.", "The remaining notes are on the crystal's structure and ground state.", "The magnetic order is undecided, since the lowest states are too close to rank with confidence.", "The gap depends on the order: in r²SCAN+U and on the same k-points, another state, with a net moment of 2.0 μB per formula unit, has a gap that is 0.19 eV narrower."]}, "run_times": {"this_property": ["r²SCAN+U single point, 17 runs (spin-polarised): from 11 s (20 atoms, 48 k-points) to 42 s (40 atoms, 24 k-points) on 16 vCPUs, summing to 6.6 min.", "r²SCAN+U single point (20 atoms, 48 k-points, spin-polarised): 33 s on 4 vCPUs (AMD EPYC).", "UppASD, classical Heisenberg Monte Carlo temperature scan with the model's ground state (4 spins and 32 couplings per cell, supercells of some thousands of spins): 27 s on 16 vCPUs (Intel Xeon).", "Together these used 1.9 vCPU-hours."]}}